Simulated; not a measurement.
{"material": "amorphous SiO₂/largely crystalline HfO₂ with an oxide layer of 75% Ta and 25% Li", "family": "dipole layers between amorphous silica and largely crystalline hafnia", "design": {"dopant": "Li", "codopant": "Ta", "share": 75}, "added_cations_1e14_per_cm2": {"Li": 1.81, "Ta": 5.44}, "method": "Learned potentials made this structure. NEP89 quenched the two films, and PET-MAD relaxed them, and then, with every mass set to 25 u, melted the middle of the stack at 5000 K, held it at 3200 K for 4.5 ps, cooled it to 1400 K in 9 ps and then to 100 K, and relaxed it. r²SCAN at 500 eV (PAW, Γ point, dipole correction) then relaxed it for up to 12 steps, towards 0.12 eV/Å. Atoms tagged 0 stayed where the potentials put them, and those tagged 2 moved as one body. The undoped stacks' and crystalline oxides' values were calculated beforehand in the DFT code, with the same PAW files. A threshold shift is the vacuum step of a blank, which is the same stack with a layer of HfO₂, less this stack's.", "check_against_measurements": "This method missed its check: for six elements, differences between mean shifts were 0.32 V off, where 0.25 was allowed and predicting no change gives 0.44. That supports a large change's direction, and not its size. The other quantities are unchecked. No measured shift was compared for Li.", "limits": "There is no silicon channel, gate metal or fixed charge, and the layer was put at the interface by hand. The potentials have no explicit long-range electrostatics. PET-MAD's energies favour large dipoles more than r²SCAN's do, so it probably exaggerates differences between layers. The slab's free faces can set its gap. The melt's height is fixed by an assumed volume for each oxide, which the added thickness mostly repeats.", "note": "This is one small glass. Its step scatters from glass to glass by 0.6 to 1.2 V, depending on the layer, so only the mean of many is a prediction. A state's shares are as the DFT code divides it among the atoms, and another division would give other shares.", "zero_of_the_shifts": "The blank only adds HfO₂ to HfO₂, which should shift nothing, yet its vacuum step lies 0.26 ± 0.05 V from that of the stack with no layer, for an unknown cause. So the zero of these shifts is unsure by about that much, and those from the blank were mostly more negative than the measured ones.", "threshold_shift_of_all_cells_V": {"mean": -0.517, "standard_error": 0.08, "cells": 126, "mean_from_the_stack_with_no_layer": -0.257}, "r2SCAN": {"vacuum_step_hafnia_less_silica_eV": -0.289, "slab_gap_eV": 3.178, "highest_filled_state_shares": {"O": 0.94, "Si": 0.0, "Hf": 0.05, "Ta": 0.0, "Li": 0.0}, "lowest_empty_state_shares": {"O": 0.33, "Si": 0.01, "Hf": 0.03, "Ta": 0.62, "Li": 0.0}, "threshold_shift_V": -1.655, "largest_force_left_eV_per_angstrom": 0.087, "dopants": {"Li": {"effective_coordination_number": 3.31, "oxygen_bond_angstrom": 2.01, "share_of_its_oxygens_on_Si": 0.5, "share_of_its_oxygens_on_Hf": 0.25}, "Ta": {"effective_coordination_number": 4.83, "oxygen_bond_angstrom": 1.936, "share_of_its_oxygens_on_Si": 0.27, "share_of_its_oxygens_on_Hf": 0.62}}, "Si_O_Si_bridges": 42, "oxygens_on_one_Si": 12, "O_O_bonds": 0}, "structure_from_the_learned_potentials": {"cell_angstrom": [10.5, 10.5, 29.0], "elements": "O O O O O Si Si O Si Si Si Si O O O O O O Si O O O Si O Si Si O Si Si O O O O O O Si O O O O Si O O O O Si Si Si O O O Si Si Si O O O O O O O Si O O O Si O O Si Si O O Hf Hf O Hf Hf O Hf O O O O O Hf O O O O Hf O O Hf Hf Hf Hf Hf O Hf O O Hf Hf O O O O O O O O Hf O O Hf O Hf O O O O O Hf O O Hf O O O O O Hf O O O O Hf O Hf O O O Hf O O Ta O O O Ta O O O O O O O O Ta O Ta Li Ta O Li Ta O O", "tags": "111000101010110100111100010011000101110011101011010100111101110001110000212121122211121111122121111122212111222222222221211111122122211121121222111111111111111111111111", "positions_angstrom": [[6.99, 0.695, 12.664], [0.976, 7.941, 9.159], [1.301, 3.066, 11.85], [3.056, 2.138, 5.188], [9.836, 2.84, 7.481], [6.588, 8.017, 8.438], [8.206, 1.022, 11.745], [6.633, 6.939, 7.234], [2.568, 8.198, 9.127], [5.746, 5.693, 6.746], [4.436, 2.057, 10.788], [9.728, 3.36, 5.926], [0.977, 5.91, 10.964], [0.187, 2.23, 15.786], [7.892, 8.933, 8.283], [0.779, 8.599, 12.087], [4.562, 0.267, 6.355], [6.863, 2.815, 7.421], [6.434, 8.042, 13.106], [1.469, 0.432, 11.24], [4.559, 2.767, 12.225], [6.618, 7.232, 9.851], [1.737, 2.535, 6.022], [1.404, 1.349, 7.098], [3.181, 6.99, 6.601], [0.262, 6.569, 9.702], [0.522, 5.616, 8.43], [4.098, 9.515, 7.222], [7.773, 6.599, 10.811], [5.693, 8.961, 12.011], [2.936, 9.624, 8.374], [5.341, 8.984, 8.111], [10.031, 4.957, 6.052], [9.189, 6.808, 10.053], [1.696, 6.51, 6.2], [0.181, 9.961, 11.465], [3.049, 8.044, 10.648], [2.67, 6.97, 15.656], [3.284, 7.019, 8.236], [5.412, 4.876, 8.107], [2.342, 8.113, 12.123], [9.84, 9.515, 10.15], [6.99, 8.97, 14.328], [1.871, 3.975, 6.79], [3.01, 2.311, 10.069], [6.883, 3.196, 5.826], [8.221, 4.136, 12.305], [1.554, 1.974, 10.716], [3.531, 8.483, 6.099], [2.456, 6.708, 12.946], [0.426, 2.668, 5.066], [3.955, 2.896, 13.74], [5.512, 3.273, 8.221], [0.095, 1.511, 8.053], [7.913, 0.623, 10.12], [8.34, 2.656, 11.579], [0.417, 1.956, 9.559], [7.571, 4.996, 11.055], [6.562, 4.777, 5.697], [3.208, 9.278, 12.803], [7.624, 7.278, 12.291], [8.723, 10.048, 9.133], [9.449, 0.382, 7.956], [4.343, 6.039, 6.021], [8.344, 2.953, 5.218], [4.557, 10.056, 12.375], [4.529, 0.474, 11.03], [5.584, 2.692, 9.747], [0.892, 5.282, 6.892], [4.426, 1.811, 5.979], [4.299, 2.592, 7.402], [5.72, 2.302, 5.131], [7.393, 1.784, 23.504], [9.487, 10.119, 18.413], [2.14, 0.641, 23.923], [0.189, 7.492, 20.098], [3.892, 1.791, 23.504], [7.553, 8.63, 18.158], [6.124, 0.034, 18.464], [2.137, 5.894, 23.931], [0.389, 3.044, 21.925], [9.14, 8.334, 23.873], [5.694, 4.268, 20.178], [6.516, 3.586, 17.168], [1.134, 4.852, 12.654], [5.644, 0.641, 23.927], [2.457, 8.367, 17.899], [1.422, 9.461, 14.954], [2.026, 9.402, 20.286], [7.307, 4.232, 19.028], [9.222, 9.325, 20.246], [0.387, 5.57, 22.117], [3.887, 7.044, 23.501], [1.614, 0.842, 15.449], [9.14, 9.702, 22.395], [3.832, 3.284, 19.741], [4.68, 2.363, 16.885], [10.235, 6.261, 16.468], [0.515, 2.973, 19.708], [2.498, 1.788, 19.609], [9.137, 5.892, 23.934], [0.389, 1.787, 23.504], [5.641, 9.706, 22.398], [6.321, 9.558, 20.219], [5.639, 5.897, 23.931], [0.763, 10.233, 17.238], [9.647, 4.699, 12.725], [9.238, 8.763, 16.117], [7.392, 0.319, 22.106], [5.639, 3.083, 23.878], [9.141, 3.079, 23.887], [2.139, 9.708, 22.395], [2.136, 8.336, 23.867], [0.389, 8.296, 21.914], [7.39, 7.042, 23.503], [0.389, 0.323, 22.109], [9.139, 4.452, 22.412], [7.399, 3.042, 21.925], [5.636, 8.337, 23.873], [5.149, 2.866, 14.891], [3.89, 8.296, 21.915], [2.109, 4.172, 20.33], [1.112, 8.185, 16.459], [0.093, 1.089, 19.224], [7.525, 6.301, 15.61], [2.303, 0.073, 18.614], [7.213, 4.188, 13.591], [7.394, 8.291, 21.917], [3.889, 5.569, 22.118], [2.718, 1.972, 14.189], [3.893, 0.322, 22.111], [5.64, 4.457, 22.409], [2.142, 3.082, 23.879], [5.279, 1.826, 18.801], [7.992, 0.843, 18.055], [7.6, 6.079, 18.385], [0.388, 7.044, 23.501], [5.482, 7.144, 19.815], [3.52, 7.969, 19.687], [9.138, 0.636, 23.925], [8.883, 6.741, 20.4], [7.392, 5.568, 22.117], [2.137, 4.455, 22.407], [3.892, 3.044, 21.922], [7.841, 1.495, 15.006], [0.066, 4.124, 16.151], [5.228, 7.094, 13.661], [9.582, 0.337, 12.288], [2.022, 6.742, 19.999], [7.248, 7.779, 19.911], [3.72, 3.747, 17.825], [5.72, 0.423, 16.423], [3.361, 4.45, 13.641], [8.691, 4.017, 16.08], [4.206, 9.806, 18.806], [0.64, 3.908, 17.913], [5.096, 5.341, 15.587], [9.084, 3.809, 19.885], [3.793, 6.167, 14.482], [3.016, 1.112, 16.857], [6.852, 4.527, 15.433], [8.681, 1.938, 16.494], [8.64, 7.227, 16.886], [10.226, 8.016, 18.228], [7.752, 2.618, 9.681], [6.55, 0.325, 14.621], [1.039, 4.746, 14.698], [4.804, 0.382, 13.751]]}, "structure_after_r2SCAN": {"cell_angstrom": [10.5, 10.5, 29.0], "elements": "O O O O O Si Si O Si Si Si Si O O O O O O Si O O O Si O Si Si O Si Si O O O O O O Si O O O O Si O O O O Si Si Si O O O Si Si Si O O O O O O O Si O O O Si O O Si Si O O Hf Hf O Hf Hf O Hf O O O O O Hf O O O O Hf O O Hf Hf Hf Hf Hf O Hf O O Hf Hf O O O O O O O O Hf O O Hf O Hf O O O O O Hf O O Hf O O O O O Hf O O O O Hf O Hf O O O Hf O O Ta O O O Ta O O O O O O O O Ta O Ta Li Ta O Li Ta O O", "tags": "111000101010110100111100010011000101110011101011010100111101110001110000212121122211121111122121111122212111222222222221211111122122211121121222111111111111111111111111", "positions_angstrom": [[7.019, 0.806, 12.615], [0.985, 7.958, 9.128], [1.362, 3.101, 11.811], [3.056, 2.138, 5.188], [9.836, 2.84, 7.481], [6.588, 8.017, 8.438], [8.273, 1.069, 11.727], [6.633, 6.939, 7.234], [2.575, 8.201, 9.122], [5.746, 5.693, 6.746], [4.492, 2.041, 10.771], [9.728, 3.36, 5.926], [1.053, 5.955, 10.942], [0.349, 2.268, 15.719], [7.892, 8.933, 8.283], [0.843, 8.614, 12.082], [4.562, 0.267, 6.355], [6.863, 2.815, 7.421], [6.567, 8.095, 13.083], [1.489, 0.449, 11.235], [4.692, 2.769, 12.178], [6.649, 7.218, 9.843], [1.737, 2.535, 6.022], [1.404, 1.349, 7.098], [3.181, 6.99, 6.601], [0.297, 6.584, 9.694], [0.522, 5.616, 8.43], [4.098, 9.515, 7.222], [7.825, 6.605, 10.794], [5.824, 8.997, 11.972], [2.936, 9.624, 8.374], [5.341, 8.984, 8.111], [10.031, 4.957, 6.052], [9.226, 6.826, 10.023], [1.696, 6.51, 6.2], [0.215, 9.962, 11.462], [3.074, 8.025, 10.626], [2.844, 6.983, 15.627], [3.284, 7.019, 8.236], [5.412, 4.876, 8.107], [2.408, 8.122, 12.116], [9.865, 9.515, 10.147], [7.159, 9.038, 14.272], [1.871, 3.975, 6.79], [3.061, 2.294, 10.059], [6.883, 3.196, 5.826], [8.348, 4.162, 12.28], [1.597, 1.985, 10.7], [3.531, 8.483, 6.099], [2.545, 6.723, 12.936], [0.426, 2.668, 5.066], [4.104, 2.924, 13.692], [5.512, 3.273, 8.221], [0.095, 1.511, 8.053], [7.958, 0.647, 10.114], [8.482, 2.689, 11.539], [0.453, 1.967, 9.545], [7.649, 5.004, 11.041], [6.562, 4.777, 5.697], [3.314, 9.276, 12.748], [7.73, 7.301, 12.264], [8.737, 10.044, 9.137], [9.449, 0.382, 7.956], [4.343, 6.039, 6.021], [8.344, 2.953, 5.218], [4.663, 10.061, 12.357], [4.587, 0.46, 11.002], [5.63, 2.674, 9.724], [0.892, 5.282, 6.892], [4.426, 1.811, 5.979], [4.299, 2.592, 7.402], [5.72, 2.302, 5.131], [7.655, 1.786, 23.428], [9.7, 10.175, 18.353], [2.402, 0.643, 23.847], [0.46, 7.546, 20.001], [4.154, 1.793, 23.427], [7.795, 8.661, 18.071], [6.333, 0.056, 18.411], [2.399, 5.896, 23.855], [0.652, 3.046, 21.848], [9.402, 8.336, 23.796], [5.957, 4.282, 20.103], [6.721, 3.613, 17.123], [1.252, 4.886, 12.631], [5.907, 0.642, 23.85], [2.639, 8.453, 17.818], [1.637, 9.504, 14.876], [2.268, 9.414, 20.208], [7.572, 4.258, 18.976], [9.45, 9.338, 20.166], [0.65, 5.571, 22.04], [4.15, 7.046, 23.425], [1.782, 0.882, 15.392], [9.403, 9.704, 22.318], [4.082, 3.299, 19.685], [4.871, 2.385, 16.841], [10.44, 6.273, 16.394], [0.78, 2.981, 19.666], [2.732, 1.812, 19.531], [9.4, 5.894, 23.858], [0.651, 1.789, 23.428], [5.903, 9.707, 22.322], [6.566, 9.59, 20.148], [5.902, 5.898, 23.854], [0.944, 10.285, 17.148], [9.765, 4.754, 12.696], [9.464, 8.762, 15.98], [7.654, 0.321, 22.03], [5.901, 3.084, 23.802], [9.403, 3.081, 23.81], [2.401, 9.71, 22.318], [2.399, 8.337, 23.791], [0.651, 8.297, 21.838], [7.653, 7.043, 23.427], [0.651, 0.324, 22.032], [9.402, 4.453, 22.335], [7.661, 3.044, 21.849], [5.898, 8.339, 23.797], [5.299, 2.84, 14.833], [4.153, 8.298, 21.838], [2.362, 4.191, 20.257], [1.305, 8.234, 16.382], [0.333, 1.098, 19.177], [7.701, 6.33, 15.545], [2.502, 0.094, 18.528], [7.356, 4.194, 13.566], [7.657, 8.293, 21.84], [4.151, 5.57, 22.042], [2.843, 2.022, 14.104], [4.155, 0.324, 22.034], [5.902, 4.458, 22.332], [2.404, 3.084, 23.802], [5.481, 1.837, 18.752], [8.202, 0.887, 17.985], [7.861, 6.094, 18.308], [0.65, 7.045, 23.424], [5.764, 7.172, 19.757], [3.778, 8.007, 19.615], [9.401, 0.638, 23.848], [9.164, 6.766, 20.308], [7.654, 5.57, 22.041], [2.399, 4.457, 22.331], [4.154, 3.046, 21.845], [7.994, 1.541, 14.931], [0.261, 4.157, 16.119], [5.367, 7.158, 13.655], [9.607, 0.323, 12.286], [2.285, 6.775, 19.882], [7.527, 7.807, 19.844], [3.943, 3.782, 17.772], [5.904, 0.445, 16.381], [3.559, 4.485, 13.57], [8.884, 4.054, 16.042], [4.428, 9.82, 18.717], [0.869, 3.925, 17.855], [5.26, 5.341, 15.546], [9.344, 3.834, 19.834], [3.959, 6.181, 14.456], [3.193, 1.169, 16.785], [7.044, 4.561, 15.414], [8.86, 1.984, 16.418], [8.856, 7.266, 16.804], [10.432, 8.07, 18.131], [7.782, 2.637, 9.667], [6.682, 0.383, 14.575], [1.252, 4.743, 14.654], [4.902, 0.361, 13.742]]}, "run_times": ["melt and quench of 2 cells with the learned potential PET-MAD, 64 runs (168 atoms): 2,199 to 11,601 s each on 4 vCPUs (AMD EPYC, Intel Xeon).", "r²SCAN relaxation, 127 runs (168 atoms): 124 to 690 s each on 16 vCPUs (AMD EPYC, Intel Xeon).", "HSE06 single point, 4 runs (168 atoms): 436 to 1,161 s each on 16 vCPUs (AMD EPYC, Intel Xeon)."]}